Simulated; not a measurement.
{"formula": "ScPd2ZnAl2", "space_group": "P-3m1", "property": "plasma frequency and Fermi velocity", "method": {"name": "r²SCAN", "program": "The DFT code and BoltzTraP2 26.3.1", "known_error": "In our tests on 28 metals, its plasma frequencies missed the measured ones by 13% in the median and were mostly too high, most of all in the magnets Fe and FeSn, at 1.7 and 2.6 times the measured."}, "notes": ["BoltzTraP2 interpolated the bands from 231 irreducible k-points. The sums over the Fermi surface are at 300 K, without spin–orbit coupling. The plasma frequency is Drude's, unscreened. All electrons are taken to have one mean free path λ, which isn't calculated. Correlations that make electrons heavier are left out."], "values": {"plasma_frequency_eV": 5.48, "rms_fermi_velocity_1e5_m_per_s": 6.62, "resistivity_times_mean_free_path_1e-16_ohm_m2": 11.2, "lowest_plasma_frequency_eV": 4.88, "highest_plasma_frequency_eV": 5.75, "resistivity_times_mean_free_path_along_best_axis_1e-16_ohm_m2": 10.3, "resistivity_times_mean_free_path_along_worst_axis_1e-16_ohm_m2": 13.7}, "structure": {"cell": {"a": 4.348, "c": 5.848}, "sites": [["Sc", "1a", 0, 0, 0], ["Pd", "2d", "1/3", "2/3", 0.2648], ["Zn", "1b", 0, 0, 0.5], ["Al", "2d", "1/3", "2/3", 0.7109]], "relaxed_in": "r²SCAN", "starting_structure": "a calculated one from the Alexandria database"}, "ground_state": {"method": "r²SCAN", "program": "dft", "energy_above_hull_meV_per_atom": 94, "magnetic_order": "none"}, "notes_on_the_results": {"notes": ["The plasma frequency is 5.75 eV in the ab plane and 4.88 along c, with a root mean square of 5.48. On their own k-mesh, these sums have 0.42 states per eV and atom at the Fermi level.", "The resistivity times λ is 10.3 × 10⁻¹⁶ Ω m² in the ab plane and 13.7 along c, with a harmonic mean of 11.2."]}, "run_times": {"this_property": ["r²SCAN single point with band energies, 3 runs (6 atoms, 486 k-points): from 15 s (bands at 231 k-points) to 19 s (bands at 320 k-points) on 4 vCPUs (Intel Xeon), summing to 51 s.", "BoltzTraP2, band interpolation and Boltzmann transport, 2 runs (6 atoms, 6 bands): 17 s (231 irreducible k-points) and 22 s (98 irreducible k-points) on 4 vCPUs (Intel Xeon).", "Together these used 6.0 vCPU-minutes."]}}